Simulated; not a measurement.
{"formula": "HfZr2Ru5B2", "space_group": "P4/mbm", "property": "Mössbauer parameters", "of": {"nucleus": "99Ru"}, "method": {"name": "r²SCAN", "program": "dft", "known_error": "In our tests its isomer shifts missed 11 measured ones by 0.06 mm/s on average, of a range of 1.9."}, "notes": ["The parameters are for atoms at rest. Velocities are for the γ ray of 89.4 keV. The coupling is eQVzz, for the excited level's tabulated quadrupole moment Q of +231 mb (Stone, IAEA, INDC(NDS)-0833, 2021). A site's number counts its element's sites in the structure's order.", "The isomer shift is against Ru metal, from the density at the nucleus by a straight line that is fitted to the measured shifts of 11 sites. Four of those are complex ions, which we calculated in salts of our own choice. We haven't compared this nucleus's calculated couplings with measured ones.", "Spin–orbit coupling is left out, which can move the gradients at and beside Hf. In our tests it moved some heavy elements' by next to nothing, and Bi's in Bi₂Se₃ by over half."], "structure": {"cell": {"a": 9.483, "c": 3.122}, "sites": [["Hf", "2a", 0, 0, 0], ["Zr", "4g", 0.175, 0.675, 0], ["Ru", "2c", 0, 0.5, 0.5], ["Ru", "8j", 0.0727, 0.2206, 0.5], ["B", "4g", 0.3781, 0.8781, 0]], "relaxed_in": "r²SCAN", "starting_structure": "a calculated one from the Alexandria database"}, "values": {"sites": {"Ru1": {"isomer_shift_mm_per_s": -0.14, "quadrupole_coupling_mm_per_s": -0.76, "Vzz_1e21_V_per_m2": -9.82, "asymmetry": 0.01, "Vzz_axis": "at right angles to c"}, "Ru2": {"isomer_shift_mm_per_s": -0.17, "quadrupole_coupling_mm_per_s": -0.09, "Vzz_1e21_V_per_m2": -1.21, "asymmetry": 0.28, "Vzz_axis": "at right angles to c"}}, "mean_isomer_shift_mm_per_s": -0.17}, "ground_state": {"method": "r²SCAN", "program": "dft", "energy_above_hull_meV_per_atom": 0, "magnetic_order": "none"}, "notes_on_the_results": {"notes": ["At Ru2, a coarser mesh of k-points changes the quadrupole coupling by 0.01 mm/s.", "By Löwdin's projections, Ru1's d orbitals hold 7.29 electrons, and dxy + dx²−y² − (dxz + dyz)/2 − dz² is +0.12, with z along the axis of Vzz; Ru2's d orbitals hold 7.34 electrons, and dxy + dx²−y² − (dxz + dyz)/2 − dz² is +0.08, with z along the axis of Vzz. These counts move charge from anions to cations, so they compare only between sites with like neighbours, and to about 0.03 electron. A positive imbalance makes Vzz more positive, but uneven p orbitals, which aren't counted, often outweigh it."]}, "run_times": {"this_property": ["r²SCAN single point with electric field gradients, 2 runs (20 atoms): 15 s (324 k-points) and 26 s (640 k-points) on 16 vCPUs (Intel Xeon).", "r²SCAN single point (20 atoms, 324 k-points): 39 s on 16 vCPUs (Intel Xeon).", "Together these used 21 vCPU-minutes."]}}